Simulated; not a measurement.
{"formula": "CaFeRuSi2", "space_group": "I-4m2", "property": "magnetic moments under pressure", "method": {"name": "r²SCAN, from cells of slightly less and more volume with the shape and atoms relaxed, at 0 K", "program": "dft", "known_error": "In our tests of r²SCAN on three strongly magnetic metals, the net moment's fall with pressure was within 12% of the measured one in two of them, but three times too small in YFe₂, and in 29 crystals whose d ln m/d ln V was 1 or more, another meta-GGA found no magnetic order in half, and typically differed by a factor of two in the rest."}, "notes": ["The remaining notes are on the crystal's structure and ground state.", "r²SCAN puts the magnetic metals Cr, Fe and Co too low in energy beside many of their compounds, so one that has been made can seem unstable, most of all where that element is among its competing phases.", "r²SCAN can give a metal moments that are too large, or that the real one lacks, and can choose the wrong order."], "values": {"log_moment_slope_with_log_volume": 0.73, "hydrostatic_bulk_modulus_GPa": 121}, "structure": {"cell": {"a": 3.957, "c": 10.382}, "sites": [["Ca", "2a", 0, 0, 0], ["Fe", "2c", 0, 0.5, 0.25], ["Ru", "2d", 0, 0.5, 0.75], ["Si", "4e", 0, 0, 0.3777]], "relaxed_in": "r²SCAN", "starting_structure": "a calculated one from the Alexandria database"}, "ground_state": {"method": "r²SCAN", "program": "dft", "energy_above_hull_meV_per_atom": 26, "magnetic_order": "ferromagnetic"}, "notes_on_the_results": {"notes": ["With 2% less and more volume (steps of 0.02 in ln V), and the shape and atoms relaxed, in the same magnetic order, the pressure changes by +2.55 and −2.29 GPa, which is a bulk modulus of 121 GPa. Each 1% of volume changes a by 0.29% and c by 0.41%.", "The integral of the spin density's size, which is 0.60 μB per atom, changes by −1.51% when squeezed and by +1.39% when stretched, so d ln m/d ln V is 0.73. The net moment changes by −0.011 and +0.007 μB per formula unit."]}, "run_times": {"this_property": ["r²SCAN relaxation in a fixed cell, 5 runs (5 atoms, 1,125 k-points, spin-polarised): from 10 s (1 step) to 20 s (3 steps) on 16 vCPUs (AMD EPYC), summing to 75 s."]}}